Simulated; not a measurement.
{"formula": "ScAu3", "space_group": "I4/mmm", "property": "relaxed structure and formation energy", "method": {"name": "r²SCAN", "program": "our DFT code", "known_error": "On alloys and other crystals with few anions or none in our tests, it missed measured formation enthalpies by 0.05 eV per atom and volumes by 1.5% on average. Its competing phases and elements may have used any of our builds. Put on one zero, their energies agreed within 0.13 meV per atom in nine of ten, but about one magnetic run in fifty ended in another state."}, "notes": ["A learned potential took the relaxation's first steps, and DFT finished it. No distortion of lower symmetry was looked for, except any that an order of spins or orbitals brings, so the crystal may be unstable against one.", "The values with spin–orbit coupling rest on a further run, with no atom moved. All the others leave it out. In our tests on six compounds, our DFT code and VASP differed by 0.01 eV per atom on average in the coupling's effect on the formation energy.", "The hull is built from a list of measured and predicted phases of these elements, in the same method. Most of those were relaxed by a learned potential and then loosely by DFT, which in a few left the potential's cell as it was.", "In our tests the cohesive energies of 22 transition metals missed by 0.4 eV per atom on average, and a compound carries its elements' errors in proportion.", "The states at the Fermi level are averaged over about 0.1 eV.", "A label such as Au1 counts that element's sites, in the structure's order.", "The formation energy is relative to hcp Sc (ferromagnetic in r²SCAN, unlike the real metal; the moments lower that metal by about 40 meV per Sc atom) and fcc Au."], "values": {"formation_energy_eV_per_atom": -0.642, "energy_above_hull_meV_per_atom": 50, "cohesive_energy_eV_per_atom": 4.22, "band_gap_eV": 0.0, "states_at_fermi_level_per_eV_per_atom": 0.4, "unenhanced_sommerfeld_coefficient_mJ_per_K2_per_mol_of_atoms": 0.95, "density_g_per_cm3": 14.7, "volume_Å3_per_atom": 17.96, "magnetic_order": "none", "formation_energy_with_spin_orbit_eV_per_atom": -0.66, "band_gap_with_spin_orbit_eV": 0.0, "states_at_fermi_level_with_spin_orbit_per_eV_per_atom": 0.39, "dimensions_of_bonding": 3, "is_polar": false, "nearest_neighbours_Å": {"Au–Au": 2.92, "Sc–Au": 2.92}, "neighbours": {"Sc": "12 Au (8 at 2.92 and 4 at 2.99 Å) [cuboctahedron]", "Au1": "8 Au at 2.92 Å and 4 Sc at 2.99 Å [cuboctahedron]", "Au2": "4 Sc at 2.92 Å and 8 Au (4 at 2.92 and 4 at 2.99 Å) [cuboctahedron]"}, "lowest_mixture_of_other_formulas": [{"formula": "ScAu4", "space_group": "I4/m", "share_of_atoms": 0.625, "formation_energy_eV_per_atom": -0.582, "structure_is_from": "the Materials Project"}, {"formula": "ScAu2", "space_group": "I4/mmm", "share_of_atoms": 0.375, "formation_energy_eV_per_atom": -0.874, "structure_is_from": "the Materials Project"}], "energy_above_that_mixture_meV_per_atom": 50}, "structure": {"cell": {"a": 4.227, "c": 8.042}, "sites": [["Sc", "2a", 0, 0, 0], ["Au", "2b", 0, 0, 0.5], ["Au", "4d", 0, 0.5, 0.25]], "relaxed_in": "r²SCAN", "before_relaxation": {"source": "a calculated one from the Alexandria database", "space_group": "I4/mmm", "cell": {"a": 4.278, "c": 8.074}, "sites": [["Sc", "2a", 0, 0, 0], ["Au", "2b", 0, 0, 0.5], ["Au", "4d", 0, 0.5, 0.25]]}}, "notes_on_the_results": {"notes": ["Another structure of this formula, one built by analogy with a form of LuAu₃, in space group Pmmn, lies 40 meV per atom below the crystal. That structure has a formation energy of −0.682 eV per atom and 18.0 Å³ per atom, and is listed with 8 atoms in its primitive cell. On its own mesh of k-points, that structure's gap is zero in r²SCAN.", "No lower state came from starting with parallel or opposed spins."]}, "run_times": {"relaxation_and_ground_state": ["The learned potential PET-MAD, first guess at the structure, which DFT may not use (4 atoms): 12 s on 4 vCPUs (AMD EPYC).", "Our DFT code, r²SCAN single point, 8 runs: from 5 s (4 atoms, 600 k-points, light settings) to 21 s (8 atoms, 216 k-points, spin-polarised, light settings) on 4 vCPUs (Intel Xeon), summing to 74 s.", "Our DFT code, r²SCAN single point (8 atoms, 300 k-points, spin-polarised, light settings): 12 s on 16 vCPUs (Intel Xeon).", "Our DFT code, r²SCAN relaxation (4 atoms, 600 k-points, 4 steps): 10 s on 4 vCPUs (Intel Xeon).", "Our DFT code, r²SCAN relaxation (4 atoms, 3,456 k-points, 4 steps): 11 s on 16 vCPUs (Intel Xeon).", "Our DFT code, r²SCAN single point with band energies (4 atoms, 600 k-points, bands at 278 k-points): 16 s on 4 vCPUs (Intel Xeon).", "Our DFT code, r²SCAN single point with density of states (4 atoms, 2,025 k-points): 16 s on 4 vCPUs (Intel Xeon).", "Our DFT code, r²SCAN+SOC single point with density of states (4 atoms, 2,025 k-points): 24 s on 16 vCPUs (Intel Xeon).", "Together these used 21 vCPU-minutes."]}}